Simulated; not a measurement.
{"formula": "ScAsO4", "space_group": "I4_1/amd", "property": "point defect", "of": {"defect": "Si on As's site"}, "method": {"name": "r²SCAN supercell at one k-point, searched from several starting structures in PBEsol, corrected for its size, and set against HSE06's band edges", "program": "VASP 6.6.1, with our DFT code for the band edges and the permittivity, and pydefect 0.10.1 for the correction", "known_error": "Twenty-four acceptors' levels were 0.26 eV from measured ones on average, and mostly too deep, and localised holes were up to 0.8 eV too deep; formation energies were 0.5 eV off for Schottky and Frenkel pairs, nearly all in halides, and a like calculation of neutral oxygen vacancies was 0.8 eV off."}, "notes": ["Charges from +1 to −1 were calculated, in a supercell of 72 atoms whose images lie 9.5 Å apart. There, at one mean-value k-point, away from Γ, VASP relaxed nine defect structures with PBEsol, and then, with r²SCAN, the best at each charge that the defect held. A relaxation stops, often at its first step in the second functional, once it is predicted to gain under 4 meV more in the first or 8 meV in the second, and that gain is counted. One that runs out of steps may have up to 50 meV left. The size correction (after Kumagai and Oba) uses a static permittivity of 11.9 to 14.4 by axis.", "The remaining notes are on the crystal's structure and ground state.", "The gap in r²SCAN is typically 20 to 30% too narrow, by our tests."], "caution": "Some of these results are doubtful; see the notes after them.", "structure": {"origin_choice": 2, "cell": {"a": 6.725, "c": 6.119}, "sites": [["Sc", "4a", 0, 0.75, 0.125], ["As", "4b", 0, 0.25, 0.375], ["O", "16h", 0, 0.0631, 0.1918]], "relaxed_in": "r²SCAN", "starting_structure": "a calculated one from the Materials Project"}, "values": {"host_band_gap_eV": 6.0, "stable_charges": [0, -1], "further_charges_may_be_stable": true, "transition_levels": [{"charges": "0/-1", "above_valence_band_eV": 1.41, "below_conduction_band_eV": 4.59, "kind": "hole localised at the defect"}], "formation_energy_with_fermi_level_at_valence_band_top_eV": {"+1": 2.17, "0": 1.89, "-1": 3.31}, "formation_energy_with_fermi_level_in_mid_gap_eV": 0.31, "growth_for_these_energies": {"favours_the_defect": "most", "chemical_potentials_from_elements_at_0_K_eV": {"Si": -6.86, "As": -2.22}, "in_equilibrium_with": ["O₂ gas at 1000 K and 1 bar", "solid Sc₂Si₂O₇ from the Materials Project"]}, "unpaired_electrons": {"0": 1, "-1": 0}, "capture_of_a_carrier": {"charge_before": 0, "captures": "electron", "zero_phonon_line_eV": 4.59, "relaxation_energy_eV": 1.18, "mean_phonon_energy_meV": 66, "huang_rhys_factor": 17.9, "classical_barrier_to_nonradiative_capture_eV": 2.45, "emission_peak_if_radiative_eV": 3.41, "emission_width_at_300_K_eV": 0.71}}, "ground_state": {"method": "r²SCAN", "program": "our DFT code", "energy_above_hull_meV_per_atom": 0, "magnetic_order": "none"}, "notes_on_the_results": {"notes": ["Aligned by the mean electrostatic potential, HSE06's valence-band top lies 0.81 eV below r²SCAN's, and its conduction-band bottom 0.51 eV above r²SCAN's, whose gap is 4.69 eV with the supercell's settings. Unless it is said below, a deep level stays put while those edges move, so its depth changes by that edge's shift.", "At the level (0/−1) the hole is localised on a single O (one with 2 Sc and 1 Si neighbours). Its energy is taken from the orbital that it empties, in the distorted cell with that orbital filled, since r²SCAN would spread it out, and moves with the valence-band top from r²SCAN to HSE06. It isn't known whether the defect can turn positive, since no starting structure put a second hole into the first one's distortion.", "At a charge of −1, it has 4 O at 1.63 Å, where As had 4 O at 1.68 Å. At a charge of 0 the defect has the localised hole. 74% of its orbital is on one O, with 7% on another O nearby. The first O's bond to Si, of 1.63 Å, lengthens by 0.06 Å, and its 2 bonds to Sc, of 2.09 to 2.25 Å, lengthen by 0.20 Å.", "At a charge of 0 the defect can capture an electron from the conduction-band bottom, which frees 4.59 eV. The atoms then move, by 2.0 amu^½ Å in mass-weighted distance, and give 1.18 eV to phonons, so the emission peaks at 3.41 eV. Of that relaxation, 0.40 eV is the correction for the cell's size, mostly for the ions' polarisation beyond it. The motion and its forces are only those within the cell. By the forces that set off that motion, the phonons' mean energy is 66 meV, and so the Huang–Rhys factor is 18. That makes the band 0.66 eV wide at half its height in the cold, and 0.71 eV at 300 K. The two states' parabolas cross 2.5 eV up, which is the classical barrier to capture without light. Any error in HSE06's gap passes into these energies. Stiff modes rule the phonons' mean energy, so the Huang–Rhys factor is a lower bound. The electron is taken from its band's edge, though by this method it first traps itself in this crystal, by 0.73 eV, which would lower the zero-phonon line by as much. In our tests in GaN, this method's emission peaks were 0.15 to 0.9 eV too low.", "By this method a hole also traps itself in the perfect crystal, by 0.54 eV, so no more than the rest of its depth binds it to the defect.", "O₂ is taken as no richer than at 1000 K and 1 bar, and all else is at 0 K. With the Fermi level less than 2.70 eV below the conduction-band bottom its energy is below zero, so it would form until it had pushed the Fermi level back.", "Only the nearest neighbours are listed, so longer bonds may be left out. HSE06 often makes so wide a gap too narrow, by a few tenths of an eV or, in the widest, by over 2 eV, so levels may lie further from one edge or both than is given, and one just inside the true gap may be missed. The edges' error also passes into the formation energies of charged states, and of those with a shallow or localised carrier."]}, "run_times": {"this_property": ["Our DFT code, r²SCAN single point (12 atoms, 4×4×4 k-mesh): 9 s on 4 vCPUs (Intel Xeon Platinum 8488C).", "Our DFT code, HSE06 single point with band energies (12 atoms, 32 k-points, bands at 1 k-point): 15 s on 16 vCPUs (AMD EPYC).", "Our DFT code, r²SCAN single point with band energies (12 atoms, 5×5×5 k-mesh, bands at 4 k-points): 7 s on 4 vCPUs (AMD EPYC).", "Our DFT code, r²SCAN DFPT Γ-point phonons, permittivity and Born charges with their ground state (12 atoms, 4×4×4 k-mesh, further k-points of its own for the field's response): 42 s on 4 vCPUs (Intel Xeon 6975P-C).", "pydefect, finite-size charge corrections, 15 runs: 2 to 3 s each on 4 vCPUs (Intel Xeon), summing to 32 s.", "Its runs, timed or not, include those on the perfect crystal, and any on an element, but not those behind its hull of competing phases."]}}